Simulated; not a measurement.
{"molecule": "Cu(OEt)", "what": "How ethoxocopper ionises, takes up an electron and breaks into ions, in the gas", "formula": "C2H5CuO", "ligands": {"OEt": "ethoxo"}, "about": "Each species is calculated as one molecule in vacuum, in its lowest form found. Molecules are chosen to fill series, and some have never been made.", "series": ["The ions of M(OEt), in the gas", "The ions of CuX, in the gas", "Ions by the loss of OEt from M(OEt), in the gas", "Ions by the loss of X from CuX, in the gas"], "method": {"program": "PySCF 2.15.1, with density fitting. Our own code converges most of its orbitals, by direct minimisation, moves the atoms, and does some of its sums in a faster order.", "structures": "Relaxed in ωB97X-D3(BJ) and def2-TZVP (def2-SVP on C and H past 12 atoms), with core potentials beyond Kr, and with diffuse s and p functions for an anion. Differences of its forces gave the harmonic vibrations. Hirshfeld's charges and spins rest on spherical, spin-restricted Hartree–Fock atoms in their ground configurations, with fractional fillings.", "search": "A neutral's shapes, conformers and spins were searched with the learned potential OrbMol-v2, and then with DFT. Each ion was relaxed in its likely spins, first in def2-SVP, from the neutral's structure, from forms that the potential proposed and, with up to 8 atoms, from stretched and bent ones. It's the lowest form that any start reached, even if its bonds changed. Other isomers weren't searched for, and may lie lower.", "energies": "Differences of single points on those structures, with all electrons and scalar relativity (X2C), in x2c-TZVPPall with diffuse s, p and d functions (on H, x2c-TZVPall with a diffuse s). Each electronic state is the lowest found in ωB97X-D3(BJ), and the other methods start from it. Open shells are unrestricted, and so is a singlet where that was found to lower it. The main method is ωB97M-V, whose VV10 term is added after convergence, and B2GP-PLYP is a double hybrid. Each species has the spin that is lowest in ωB97M-V, unless all three other functionals put another lower. PBE0, and r²SCAN more so, tend to spread a hole or an extra electron too widely, which makes such ions too stable. An anion counts only if it holds its electron, in ωB97M-V and at its own structure, since the energy of one that doesn't depends on the basis.", "CCSD(T)": "On BHandHLYP's determinant of the same state, in x2c-QZVPPall with diffuse s to f functions (on H, x2c-TZVPPall with diffuse s and p). The empty orbitals are cut to the natural ones with fillings over about 10⁻⁴, and MP2 adds the rest. The valence is correlated, with the outer core of groups 1 to 12 and the filled d shell of groups 13 and 14. It isn't extrapolated to a complete basis.", "shared_terms": "Every method's value includes the same spin–orbit shift, from two-component X2C with Boettger's screening, in a split-valence basis, with 30% exact and 70% non-collinear Slater exchange, whose spin part is scaled where a transition metal's spin would otherwise change. In tests that scaling itself lowered a state by up to 0.14 eV (2% of an ionisation energy), and which states had it isn't recorded. The shift can also miss much of a degenerate level's lowering, which matters most in small radicals of heavy metals. Adiabatic values and thresholds are for 0 K, with the same unscaled zero-point energies. Vertical ones have none. An affinity is positive where the anion lies below the neutral.", "neutrals_whose_search_was_refined_in_PBE0-D3(BJ)_in_dft": ["Cu(OEt)", "OEt"]}, "checks_against_measurements": ["On 24 measured vertical ionisation energies of transition metals' compounds (d⁰ and d¹⁰ halides and oxides, metallocenes and two carbonyls), ωB97M-V is off by a mean of 0.22 eV (2.3%), which passes the limit of 5% that was set beforehand, as do its trends. It had no case like this one, so this counts as unchecked.", "On 23 measured adiabatic ionisation energies of transition metals' compounds (small oxides, carbonyls, Cp compounds and three monofluorides), ωB97M-V is off by a mean of 0.22 eV (2.9%), which passes the limit of 5% that was set beforehand, as do its trends. It had no case like this one, so this counts as unchecked.", "On 36 measured adiabatic electron affinities of transition metals' compounds (mostly oxides and carbonyls, with only two halides), ωB97M-V is off by a mean of 0.20 eV (9.8%), which passes the limit of 12% that was set beforehand, as do its trends. It had no case like this one, so this counts as unchecked.", "On 14 measured vertical detachment energies (two thirds of them of metal halides' closed-shell anions), ωB97M-V is off by a mean of 0.13 eV (2.7%), but that is too few to judge. It gave no value for 1 more. Its mean signed error is -2.0%, and its largest is 0.22 eV. Its differences between related molecules are 17% off, and 5 of the 5 that are clearly not zero have the right sign. The other methods' mean errors are PBE0-D3(BJ) 11.1% on 14, r²SCAN-D4 15.0% on 14, B2GP-PLYP-D3(BJ) 5.4% on 14, CCSD(T) 1.2% on 14.", "On 16 measured thresholds of dissociative ionisation (of halomethanes, three hydrides and three carbonyls), ωB97M-V is off by a mean of 0.25 eV (2.1%), which passes the limit of 3% that was set beforehand, as do its trends. It had no case like this one, so this counts as unchecked.", "Vertical affinities and the other thresholds have no check of their own."], "check_of_the_search": "120 of these molecules, of up to 25 atoms, were drawn at random and calculated again from other starts, with twice the search. Of 63 main-group ones, 59 kept their ionisation energies and adiabatic affinity within 0.05 eV (about 0.5% of an ionisation energy), and in 1 a value changed by over 0.2 eV or only one search found the ion. Of 57 with a transition metal, 54 kept their ionisation energies and adiabatic affinity within 0.05 eV (about 0.5% of an ionisation energy), and in none a value changed by over 0.2 eV or only one search found the ion.", "check_in_a_second_code": "Psi4 1.11 repeated ωB97M-V's single points for 56 small molecules drawn at random, from its own first guess and with no search for the electronic state. Of 99 adiabatic ionisation energies and affinities, 88 agree within 0.02 eV (about 0.2% of an ionisation energy, or 1% of an affinity), and 9 differ by over 0.1 eV. In 8 of those Psi4's total energies are the higher, as they would be if it stopped in a higher state. The median difference is 0.3 meV. ", "doubts": ["Some of these results are doubtful; see the notes after them."], "ionisation": {"vertical_ionisation_energy": {"eV": {"ωB97M-V": 8.34, "PBE0-D3(BJ)": 8.23, "r²SCAN-D4": 8.18, "B2GP-PLYP-D3(BJ)": 8.53, "CCSD(T)": 8.5}, "agreement": "They agree on its sign, and span 0.35 eV (4% of ωB97M-V's).", "of_which_eV": {"spin–orbit": 0.0}}, "adiabatic_ionisation_energy": {"eV": {"ωB97M-V": 8.13, "PBE0-D3(BJ)": 8.05, "r²SCAN-D4": 8.08, "B2GP-PLYP-D3(BJ)": 8.33, "CCSD(T)": 8.34}, "agreement": "They agree on its sign, and span 0.29 eV (4% of ωB97M-V's).", "of_which_eV": {"zero-point": -0.06, "spin–orbit": 0.0}}, "the_ion's_relaxation_from_the_neutral's_structure_in_ωB97M-V_eV": -0.15, "the_orbital_that_is_emptied_in_ωB97M-V": {"percent_on": {"O 2p": 70, "Cu 3d": 13, "H 1s": 10, "C 2p": 4}, "rms_radius_Å": 1.4, "without_that_electron_it_is_a": "doublet"}}, "attachment": {"vertical_electron_affinity": {"eV": {"ωB97M-V": 0.89, "PBE0-D3(BJ)": 1.0, "r²SCAN-D4": 1.16, "B2GP-PLYP-D3(BJ)": 0.95, "CCSD(T)": 0.98}, "agreement": "They agree on its sign, and span 0.27 eV (30% of ωB97M-V's).", "of_which_eV": {"spin–orbit": 0.0}}, "adiabatic_electron_affinity": {"eV": {"ωB97M-V": 1.0, "PBE0-D3(BJ)": 1.1, "r²SCAN-D4": 1.23, "B2GP-PLYP-D3(BJ)": 1.03, "CCSD(T)": 1.04}, "agreement": "They agree on its sign, and span 0.23 eV (23% of ωB97M-V's).", "of_which_eV": {"zero-point": 0.03, "spin–orbit": 0.0}}, "anion's_vertical_detachment_energy": {"eV": {"ωB97M-V": 1.1, "PBE0-D3(BJ)": 1.21, "r²SCAN-D4": 1.38, "B2GP-PLYP-D3(BJ)": 1.15, "CCSD(T)": 1.18}, "agreement": "They agree on its sign, and span 0.28 eV (25% of ωB97M-V's).", "of_which_eV": {"spin–orbit": 0.0}}, "the_ion's_relaxation_from_the_neutral's_structure_in_ωB97M-V_eV": -0.08, "the_extra_electron's_orbital_in_the_relaxed_anion_in_ωB97M-V": {"percent_on": {"Cu 4s": 70, "O 2p": 8, "Cu 3d": 5, "beyond the free atoms' filled and partly filled shells": 15}, "rms_radius_Å": 2.2, "without_that_electron_it_is_a": "singlet"}}, "breaking": {"a_threshold_is": "The least energy that an electron has to bring, for two parts at rest in their lowest forms. An ion can appear later than that, since no barrier or rate of breaking is calculated, and attachment happens only at the molecule's resonances, which aren't calculated either. A negative threshold means that the step gives out energy. To break a bond into neutrals or an ion pair, an electron usually has to excite the molecule first, which can take several eV more than the energy given. Only the breaks that are listed were calculated, and another, such as one within a ligand or the loss of H2 or HX, may need less.", "breaks": [{"parts": [{"species": "Cu", "name": "copper atom", "spins": {"Cu": "doublet", "Cu⁺": "singlet", "Cu⁻": "singlet"}, "in_ωB97M-V_eV": {"adiabatic ionisation energy": 7.7, "adiabatic electron affinity": 1.09}}, {"species": "OEt", "name": "ethoxyl radical", "spins": {"OEt": "doublet", "OEt⁺": "singlet", "OEt⁻": "singlet"}, "in_ωB97M-V_eV": {"adiabatic ionisation energy, to OEt⁺ (rearranged)": 6.28, "adiabatic electron affinity": 1.55}, "notes": ["OEt⁺ has 1 stretched or broken C–H bond (1.89 Å) and 1 new O–H contact at a bonding distance (0.98 Å).", "In the search's def2-SVP, the lowest form with the neutral's bonds is a triplet 3.9 eV higher, which may not be a minimum."]}], "thresholds": [{"bond dissociation energy at 0 K": "Cu(OEt) → Cu + OEt", "eV": {"ωB97M-V": 2.48, "PBE0-D3(BJ)": 2.26, "r²SCAN-D4": 2.48, "B2GP-PLYP-D3(BJ)": 2.54, "CCSD(T)": 2.73}, "agreement": "They agree on its sign, and span 0.47 eV (19% of ωB97M-V's).", "of_which_eV": {"zero-point": -0.13, "spin–orbit": 0.0}}, {"dissociative ionisation": "e⁻ + Cu(OEt) → Cu⁺ + OEt + 2 e⁻", "eV": {"ωB97M-V": 10.18, "PBE0-D3(BJ)": 10.25, "r²SCAN-D4": 10.76, "B2GP-PLYP-D3(BJ)": 10.37, "CCSD(T)": 10.47}, "agreement": "They agree on its sign, and span 0.58 eV (6% of ωB97M-V's).", "of_which_eV": {"zero-point": -0.13, "spin–orbit": 0.0}, "dissociation_energy_of_Cu(OEt)⁺_into_these_in_ωB97M-V_eV": 2.05}, {"dissociative ionisation": "e⁻ + Cu(OEt) → Cu + OEt⁺ (rearranged) + 2 e⁻", "eV": {"ωB97M-V": 8.76, "PBE0-D3(BJ)": 8.66, "r²SCAN-D4": 8.93, "B2GP-PLYP-D3(BJ)": 8.82, "CCSD(T)": 9.04}, "agreement": "They agree on its sign, and span 0.38 eV (4% of ωB97M-V's).", "of_which_eV": {"zero-point": -0.01, "spin–orbit": 0.0}, "dissociation_energy_of_Cu(OEt)⁺_into_these_in_ωB97M-V_eV": 0.63}, {"dissociative attachment": "e⁻ + Cu(OEt) → Cu⁻ + OEt", "eV": {"ωB97M-V": 1.39, "PBE0-D3(BJ)": 1.17, "r²SCAN-D4": 1.24, "B2GP-PLYP-D3(BJ)": 1.47, "CCSD(T)": 1.5}, "agreement": "They agree on its sign, and span 0.33 eV (24% of ωB97M-V's).", "of_which_eV": {"zero-point": -0.13, "spin–orbit": 0.0}, "dissociation_energy_of_Cu(OEt)⁻_into_these_in_ωB97M-V_eV": 2.39}, {"dissociative attachment": "e⁻ + Cu(OEt) → Cu + OEt⁻", "eV": {"ωB97M-V": 0.94, "PBE0-D3(BJ)": 0.8, "r²SCAN-D4": 0.99, "B2GP-PLYP-D3(BJ)": 0.93, "CCSD(T)": 1.07}, "agreement": "They agree on its sign, and span 0.27 eV (29% of ωB97M-V's).", "of_which_eV": {"zero-point": -0.12, "spin–orbit": 0.0}, "dissociation_energy_of_Cu(OEt)⁻_into_these_in_ωB97M-V_eV": 1.94}, {"ion pair": "e⁻ + Cu(OEt) → Cu⁻ + OEt⁺ (rearranged) + e⁻", "eV": {"ωB97M-V": 7.67, "PBE0-D3(BJ)": 7.57, "r²SCAN-D4": 7.68, "B2GP-PLYP-D3(BJ)": 7.76, "CCSD(T)": 7.81}, "agreement": "They agree on its sign, and span 0.24 eV (3% of ωB97M-V's).", "of_which_eV": {"zero-point": -0.01, "spin–orbit": 0.0}}]}], "notes": ["In ωB97M-V the lowest dissociative ionisation here is e⁻ + Cu(OEt) → Cu + OEt⁺ (rearranged) + 2 e⁻, at 8.76 eV. It's the lowest in the other methods too.", "Of the thresholds given, the lowest whose ion keeps its own bonds is e⁻ + Cu(OEt) → Cu⁺ + OEt + 2 e⁻, at 10.18 eV.", "In ωB97M-V the lowest dissociative attachment here is e⁻ + Cu(OEt) → Cu + OEt⁻, at 0.94 eV. It's the lowest in the other methods too."]}, "structures": [{"species": "Cu(OEt)", "spin": "singlet", "in_ωB97X-D3(BJ)": {"parts": [{"part": "Cu", "count": 1, "Hirshfeld_charge_e": 0.44}, {"part": "OEt", "count": 1, "distances_Å": {"Cu–O": 1.799}, "Hirshfeld_charge_e": -0.44}], "zero_point_energy_eV": 1.888, "atoms_Å": "Cu 0.000 0.000 0.000; C -0.053 1.090 -2.858; C 0.171 -0.413 -2.733; O -0.250 -0.944 -1.511; H -1.105 1.329 -2.676; H 0.555 1.626 -2.117; H 0.223 1.462 -3.850; H 1.237 -0.629 -2.917; H -0.394 -0.917 -3.533"}}, {"species": "Cu(OEt)⁺", "spin": "doublet", "⟨S²⟩_in_ωB97M-V": 0.76, "spins_relaxed": ["doublet", "quartet"], "starts_relaxed": {"by the learned potential": 18, "by DFT": 4}, "in_ωB97X-D3(BJ)": {"parts": [{"part": "Cu", "count": 1, "Hirshfeld_charge_e": 0.74, "Hirshfeld_spin": 0.08}, {"part": "OEt", "count": 1, "distances_Å": {"Cu–O": 1.884}, "Hirshfeld_charge_e": 0.26, "Hirshfeld_spin": 0.92}], "zero_point_energy_eV": 1.829, "atoms_Å": "Cu 0.000 0.000 0.000; C 0.343 1.108 -2.865; C 0.581 -0.381 -2.805; O 0.447 -0.956 -1.560; H -0.679 1.347 -2.552; H 1.060 1.639 -2.231; H 0.469 1.479 -3.884; H 1.585 -0.694 -3.158; H -0.083 -0.973 -3.467"}}, {"species": "Cu(OEt)⁻", "spin": "doublet", "⟨S²⟩_in_ωB97M-V": 0.76, "starts_relaxed": {"by the learned potential": 14, "by DFT": 3}, "in_ωB97X-D3(BJ)": {"parts": [{"part": "Cu", "count": 1, "Hirshfeld_charge_e": -0.35, "Hirshfeld_spin": 0.92}, {"part": "OEt", "count": 1, "distances_Å": {"Cu–O": 1.892}, "Hirshfeld_charge_e": -0.65, "Hirshfeld_spin": 0.08}], "zero_point_energy_eV": 1.856, "atoms_Å": "Cu 0.000 0.000 0.000; C -0.398 1.397 -3.076; C -0.189 -0.108 -2.857; O -0.700 -0.563 -1.665; H -1.465 1.635 -3.018; H 0.113 1.959 -2.288; H -0.013 1.724 -4.053; H 0.898 -0.310 -2.967; H -0.672 -0.638 -3.707"}}], "notes_on_the_results": {"doubts": ["OEt keeps 1 imaginary mode, of up to 64i cm⁻¹, which pushing the atoms that way didn't remove."]}, "run_times": ["ωB97X-D3(BJ) relaxations of a neutral species, with its vibrations, and its single points in four functionals and with spin–orbit coupling, and its ions at that structure, its Hartree–Fock orbitals and its dipole in small fields, in PySCF, 3 runs (1 to 9 atoms): 34 to 661 s each on 4 vCPUs (AMD EPYC).", "CCSD(T) in a quadruple-zeta basis, in PySCF, 6 runs (9 atoms): 153 to 1,113 s each on 16 vCPUs (AMD EPYC).", "search over the ions' shapes, conformers and spins, with the learned potential OrbMol-v2, 2 runs (8 to 9 atoms): 30 to 68 s each on 4 vCPUs (AMD EPYC, Intel Xeon).", "ωB97X-D3(BJ) relaxations of a cation, with its vibrations, and its single points in four functionals and with spin–orbit coupling, in PySCF, 3 runs (1 to 9 atoms): 14 to 500 s each on 4 vCPUs (AMD EPYC).", "ωB97X-D3(BJ) relaxations of an anion, with its vibrations, and its single points in four functionals and with spin–orbit coupling, in PySCF, 3 runs (1 to 9 atoms): 33 to 591 s each on 4 vCPUs (AMD EPYC).", "CCSD(T) in a quadruple-zeta basis, in PySCF, 6 runs (1 to 8 atoms): 12 to 244 s each on 4 vCPUs (AMD EPYC)."]}